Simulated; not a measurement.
{"formula": "C13H11N", "space_group": "Pc", "property": "orbital make-up of the electronic states", "method": {"name": "r²SCAN+rVV10, with Löwdin's projections of the states", "program": "our DFT code", "known_error": "In our tests on 61 crystals, our DFT code and VASP agreed within 0.05 eV on a centre and 1 point on a share nine times in ten, but another choice of orbitals often changes a share by 10 to 60% of itself, and typically moves a centre by 0.1 eV, or by 0.3 for an early metal's d and 0.7 for a metal's p."}, "notes": ["Our DFT code projects the states on free atoms' orbitals, made orthogonal by Löwdin's method, and our own script averages over energy, so counts and shares are approximate.", "A shell's centre is the mean energy of the middle 80% of its filled states, over all its element's atoms, and its marks are the means around their 10% and 90% points. Its count includes its share of the bonds, so a formally empty shell has one too.", "Energies are from the valence-band top, and states are counted down to −12 eV. A shell may have gaps between its marks, so its centre is a mean and needn't be a level. Weight in a distant band can pull a mark far out, and the centre too.", "The shares of the highest filled and the lowest empty state are means over any states that are degenerate with them. Those within 0.3 eV can differ, since a flatter band nearby can outweigh that state.", "The rest of the states lies in shells that aren't named, such as most elements' outer s, or in no orbital, as between the atoms.", "The remaining notes are on the crystal's structure and ground state.", "In a crystal of molecules, the gap in r²SCAN+rVV10 was typically 35 to 45% narrower than by G₀W₀ in our tests."], "caution": "Some of these results are doubtful; see the notes after them.", "structure": {"cell": {"a": 5.694, "b": 7.351, "c": 11.186, "beta": 94.38}, "sites": [["C", "2a", 0, 0.1306, 0], ["C", "2a", 0.0693, 0.1321, 0.8837], ["C", "2a", 0.2808, 0.2169, 0.8592], ["C", "2a", 0.3252, 0.2903, 0.0692], ["C", "2a", 0.3552, 0.2135, 0.7381], ["C", "2a", 0.4098, 0.2988, 0.9566], ["C", "2a", 0.4979, 0.203, 0.4852], ["C", "2a", 0.5549, 0.2874, 0.7026], ["C", "2a", 0.5753, 0.2056, 0.3708], ["C", "2a", 0.6312, 0.2843, 0.5816], ["C", "2a", 0.7889, 0.288, 0.3495], ["C", "2a", 0.8448, 0.3679, 0.5589], ["C", "2a", 0.9229, 0.3694, 0.4442], ["H", "2a", 0.089, 0.4339, 0.4287], ["H", "2a", 0.2365, 0.1416, 0.6736], ["H", "2a", 0.3319, 0.1376, 0.4994], ["H", "2a", 0.4234, 0.3547, 0.1448], ["H", "2a", 0.4688, 0.1416, 0.2981], ["H", "2a", 0.5741, 0.369, 0.9458], ["H", "2a", 0.673, 0.3579, 0.7682], ["H", "2a", 0.8536, 0.2856, 0.2606], ["H", "2a", 0.8374, 0.0631, 0.0194], ["H", "2a", 0.9493, 0.4333, 0.632], ["H", "2a", 0.9622, 0.0649, 0.8124], ["N", "2a", 0.1243, 0.2074, 0.0931]], "relaxed_in": "r²SCAN+rVV10", "starting_structure": "a measured one from the Crystallography Open Database"}, "values": {"filled_shells": {"C 2p": {"electrons_per_atom": 2.9, "centre_eV": -4.88, "lower_mark_eV": -9.6, "upper_mark_eV": -1.2}, "H 1s": {"electrons_per_atom": 0.7, "centre_eV": -5.91, "lower_mark_eV": -10.0, "upper_mark_eV": -3.1}, "N 2p": {"electrons_per_atom": 3.6, "centre_eV": -3.53, "lower_mark_eV": -9.4, "upper_mark_eV": -0.9}}, "shares_within_0.3_eV_of_the_valence_band_top_percent": {"C 2p": 92, "N 2p": 7, "the rest": 1}, "shares_within_0.3_eV_of_the_conduction_band_bottom_percent": {"C 2p": 85, "N 2p": 11, "the rest": 3}, "shares_of_the_highest_filled_state_percent": {"C 2p": 92, "N 2p": 8, "the rest": 1}, "shares_of_the_lowest_empty_state_percent": {"C 2p": 85, "N 2p": 11, "the rest": 4}}, "ground_state": {"method": "r²SCAN+rVV10", "program": "our DFT code", "energy_above_hull_meV_per_atom": 182, "magnetic_order": "none"}, "notes_on_the_results": {"notes": ["What a shell has below the lowest energy that is counted, as in the 2s bands of N, O and F, is left out, so its count can be short. That limit may run through a band here, so the marks and centres of H 1s may depend on it.", "The remaining notes are on the crystal's structure and ground state.", "Its volume ends 5% smaller than in the measured structure from which it began. The calculation leaves out thermal and zero-point expansion."]}, "run_times": {"this_property": ["Our DFT code, r²SCAN+rVV10 single point with density of states (50 atoms, 60 k-points, 400-point k-mesh for the density of states): 2.4 min on 16 vCPUs (AMD EPYC)."]}}